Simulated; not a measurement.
{"step": "Al(CH3)ClF* → Al(CH3)Cl* + F*", "face": "RuAl(100)", "about": "Part of a network of reactions for the thermal atomic layer deposition of RuAl on itself. The slab was cut from the crystal at rev-vdW-DF2's lattice (a = 2.993 Å), and is 8.8 Å thick, with its lowest 57% of atoms held and Al outermost. In rev-vdW-DF2 it had the lowest surface energy of 8 endings of 5 low-index faces that aren't polar, each in its smallest cell, at chemical potentials midway between those of the film's equilibria with its two neighbouring solids. In rev-vdW-DF2's tests of this slab with Cl, CO and an adatom, a finer k-mesh than the energies' moved an energy of adsorption by up to 0.02 eV (0.9%), a wider cell (where the site was the same) by 0.02 eV (0.9%), and more held layers by 0.02 eV (1.2%), where the percentages are of those energies' mean size.", "method": "Plane-wave PAW DFT in our DFT code. rev-vdW-DF2 made the structures and vibrations, from starts that learned potentials proposed, and r²SCAN+rVV10, optB88-vdW and RPBE are single points on those structures. optB88-vdW is close kin to rev-vdW-DF2, so their agreement shows little, and RPBE has no dispersion, so it binds large fragments too weakly. A star marks what is adsorbed. Each fragment is alone in its cell on a clean face, where a film that grows is crowded and rough. Energies are electronic, with no zero-point energy unless they say so. The slab is Al48Ru36, with its lowest 48 atoms held, in a cell of 1.07 nm² by 25 Å, with a dipole correction. Its k-mesh is 2×2 shifted for structures and 3×3 for energies, which are extrapolated from a Gaussian smearing of 0.2 eV. Each energy had a search for lower electronic states. rev-vdW-DF2's also tested for a magnet, and the other methods have spin only where it found one. Wavenumbers are with the slab held still, so by the reduced mass the stretch of a bond to one of its atoms is too low, by up to about half where that atom is much the lighter. Reactants and products are each at their lowest found, and apart, from runs that aren't among those timed here. Free molecules and solids were relaxed in rev-vdW-DF2 too, in cells and meshes of their own, and each method has one cutoff for them and the slab. Atoms count as bonded within 1.22 times the sum of their covalent radii plus 0.1 Å, and hollows of different stacking aren't told apart.", "search": "The learned potential PET-MAD began 18 scans and 40 guesses with the bonds half made, and refined the lowest, which it also tried at 24 other places. Another learned potential climbed from 32 copies of the lowest tops. DFT tried 2 of the lowest paths, and a lower one may exist. Moves between sites and conformers are taken to be faster than the step. One calculator jumped between all these structures, which is the likely cause of any warning on its trajectory's energy.", "known_errors": ["Against 15 barriers of small molecules on Ru, Rh, Ir and NiAl, derived from measurements (three are those of functionals that match molecular beams, one of them RPBE), the mean absolute error was 0.41 eV (46% of the mean size) in rev-vdW-DF2, 0.50 (55%) in r²SCAN+rVV10, 0.35 (39%) in optB88-vdW and 0.16 (18%) in RPBE. On average rev-vdW-DF2 put the 7 from the gas 0.56 eV (77%) too low, the 5 splittings on the surface 0.29 eV (31%) too low and the 3 recombinations 0.28 eV (22%) too high. In rev-vdW-DF2, 29 differences between them of over 0.2 eV (0.87 on average) were 58% off, and 86% had the right sign. So rev-vdW-DF2 missed our pass mark (0.2 eV and 25%, with differences under 50% off and 85% right in sign). RPBE met it. Trends between faces are barely tested. No measured case had a halogen, a precursor or a large ligand, or was on Mo or a silicide.", "In all 26 whole reactions that were checked against tabulated enthalpies (of metal halides, carbonyls and RuO₄), all four methods put the way from the gaseous precursor to the film too far uphill, by a mean 1.6 to 1.9 eV a molecule (47% to 57% of the mean size). Their spread doesn't show this error, and how it's shared among the steps is unknown.", "A random 162 steps were searched again on PET-MAD alone, about three times as hard and from another seed. In rev-vdW-DF2 its top was over 0.1 eV lower (about 14% of a typical barrier) in 24, and that much higher in 11. Only 10 of the lower ones were converged saddles that lead to the products, and those were at most 0.5 eV lower.", "As a test of the program alone, VASP made r²SCAN+rVV10 single points on the same structures for 1099 steps of smaller fragments without spin. Its barriers differed from our DFT code's by a mean 0.004 eV (0.6% of their mean size), and by at most 0.03."], "outcome": "The top is a saddle that was converged on DFT's forces, with a negative curvature along its mode. DFT relaxations from its two sides gave the structures before and after it. Those could stop at 0.05 eV/Å, so either may be a shelf and no true minimum.", "top_above_the_reactants_eV": {"rev-vdW-DF2": 1.0, "r²SCAN+rVV10": 1.21, "optB88-vdW": 0.97, "RPBE": 0.9, "range": "0.31 eV, 30% of their mean size (0.24 eV without RPBE)"}, "top_above_the_free_molecule_eV": {"rev-vdW-DF2": -1.32, "r²SCAN+rVV10": -1.33, "optB88-vdW": -1.41, "RPBE": -0.65, "range": "0.76 eV, 65% of their mean size (0.09 eV without RPBE)", "signs": "agree"}, "reaction_energy_eV": {"rev-vdW-DF2": 0.76, "r²SCAN+rVV10": 0.97, "optB88-vdW": 0.73, "RPBE": 0.59, "range": "0.38 eV, 50% of their mean size (0.24 eV without RPBE)", "signs": "agree"}, "rates": {"about": "By transition-state theory, at kT/h over the highest in free energy of the top and the two sides, with no tunnelling, diffusion or count of equivalent paths. Where two fragments meet, a constant is per site, and is to be multiplied by both coverages. The adsorbate's atoms vibrate harmonically on a rigid slab, with imaginary modes and those under 50 cm⁻¹ raised to that, which understates the entropy of what is loosely bound.", "°C": [200, 300, 400], "forward": {"rev-vdW-DF2_zero_point_change_to_the_top_eV": -0.03, "rev-vdW-DF2_prefactor_over_the_top_at_300_°C_per_s": "1.7e+13", "log10_rate_constant_per_s": {"rev-vdW-DF2": [2.9, 4.7, 6.0], "r²SCAN+rVV10": [0.6, 2.9, 4.4], "optB88-vdW": [3.2, 5.0, 6.2], "RPBE": [3.9, 5.6, 6.7], "range": [3.3, 2.7, 2.3], "range_without_RPBE": [2.6, 2.1, 1.8]}}, "backward": {"rev-vdW-DF2_zero_point_change_to_the_top_eV": -0.01, "rev-vdW-DF2_prefactor_over_the_top_at_300_°C_per_s": "1.8e+12", "log10_rate_constant_per_s": {"rev-vdW-DF2": [9.8, 10.2, 10.6], "r²SCAN+rVV10": [9.8, 10.2, 10.5], "optB88-vdW": [9.8, 10.2, 10.5], "RPBE": [9.0, 9.6, 10.0], "range": [0.8, 0.6, 0.6], "range_without_RPBE": [0.0, 0.0, 0.1]}}, "from_the_gas": {"about": "Of an ideal gas that is trapped at every collision, and then either leaves or takes this step, on 15 sites a nm².", "collisions_per_site_and_s_at_10_Pa": [8200.0, 7500.0, 6900.0], "log10_chance_per_collision": {"rev-vdW-DF2": [0.0, 0.0, 0.0], "r²SCAN+rVV10": [0.0, 0.0, 0.0], "optB88-vdW": [0.0, 0.0, 0.0], "RPBE": [0.0, -0.1, -0.4], "range": [0.0, 0.1, 0.4], "range_without_RPBE": [0.0, 0.0, 0.0]}}}, "in_rev-vdW-DF2": {"apart": {"Al(CH3)ClF*": "Al to 4 Al and 1 Ru; Cl to 1 Al; F to 1 Al", "Al(CH3)Cl*": "Al to 4 Al and 1 Ru; Cl to 1 Al", "F*": "F to 1 Al"}, "along_the_path": {"before": {"eV_against_the_top_on_the_structures_mesh": -1.01, "parting_Al1–F7_Å": 1.85, "bonded": "Al to 4 Al and 1 Ru; Cl to 1 Al; F to 1 Al"}, "top": {"eV_against_the_top_on_the_structures_mesh": 0.0, "parting_Al1–F7_Å": 3.29, "bonded": "Al to 4 Al and 1 Ru; Cl to 1 Al; F to 2 Al"}, "after": {"eV_against_the_top_on_the_structures_mesh": -0.02, "parting_Al1–F7_Å": 3.56, "bonded": "Al to 4 Al and 1 Ru; Cl to 1 Al; F to 2 Al"}}, "at_the_top": {"bonds_to_the_slab_Å": {"Al1–Ru(s)": [2.42], "Al1–Al(s)": [2.8, 2.85, 2.89, 2.91], "Cl6–Al(s)": [2.44], "F7–Al(s)": [1.83, 2.23]}, "own_bonds_Å": {"Al1–C2": 1.97, "C2–H3": 1.1, "C2–H4": 1.1, "C2–H5": 1.1, "Al1–Cl6": 2.31}, "bader_charge_e": -0.6, "bader_charges_e": {"Al1": 1.95, "C2": -0.72, "H3": -0.02, "H4": 0.01, "H5": 0.01, "Cl6": -0.88, "F7": -0.95}, "work_function_eV": {"clean": 3.36, "with_it": 3.85}, "d_band_centre_of_the_bonded_atoms_when_clean_eV": -1.24, "largest_move_of_a_slab_atom_Å": 0.63, "wavenumbers_cm-1": "104i 59 75 78 94 152 158 173 182 247 341 401 605 629 652 1175 1388 1392 2922 2992 3004", "structure_Å": "Al1 0.00 0.00 1.79; C2 -1.13 -0.17 3.39; H3 -2.15 -0.54 3.17; H4 -0.68 -0.85 4.13; H5 -1.23 0.82 3.86; Cl6 2.11 0.43 2.61; F7 0.21 3.28 1.64; Ru(s) -0.04 0.07 -0.63; Al(s) -2.30 -0.42 0.06; Al(s) -0.43 2.37 0.19; Al(s) 2.23 0.51 0.18; Al(s) 0.40 -2.22 0.06; Al(s) 1.16 4.53 0.06"}}, "notes": ["No barrier was sought between the gas and its adsorbed state."], "run_times": ["a search for a fragment's poses with the learned potential PET-MAD (91 atoms): 238 s on 16 vCPUs (AMD EPYC).", "a search for a step's saddles with the learned potential PET-MAD (91 atoms): 2,363 s on 16 vCPUs (Intel Xeon).", "rev-vdW-DF2 search for a saddle and its ends in our DFT code, with the learned potential PET-MAD choosing the steps (91 atoms): 2,755 s on 16 vCPUs (Intel Xeon).", "rev-vdW-DF2 relaxation of a slab in our DFT code (84 atoms): 28 s on 16 vCPUs (AMD EPYC).", "rev-vdW-DF2 single point on a slab in our DFT code, with a search for lower electronic states, 3 runs (84 to 91 atoms): 19 to 307 s each on 16 vCPUs (AMD EPYC).", "r²SCAN+rVV10 single point on a slab in our DFT code, with a search for lower electronic states, 2 runs (84 to 91 atoms): 89 to 116 s each on 16 vCPUs (AMD EPYC).", "optB88-vdW single point on a slab in our DFT code, with a search for lower electronic states, 2 runs (84 to 91 atoms): 42 to 52 s each on 16 vCPUs (AMD EPYC).", "RPBE single point on a slab in our DFT code, with a search for lower electronic states, 2 runs (84 to 91 atoms): 21 to 145 s each on 16 vCPUs (AMD EPYC, Intel Xeon).", "searches for saddles and their ends with a learned potential, and not DFT (91 atoms): 6 s on one shared H100.", "rev-vdW-DF2 force constants of an adsorbate by finite differences in our DFT code, 2 runs (91 atoms): 194 to 966 s each on 16 vCPUs (AMD EPYC, Intel Xeon)."]}